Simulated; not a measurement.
{"formula": "Ba2Pd2Zn", "space_group": "C2/c", "property": "orbital make-up of the electronic states", "method": {"name": "r²SCAN, with Löwdin's projections of the states", "program": "our DFT code", "known_error": "In our tests on 61 crystals, our DFT code and VASP agreed within 0.05 eV on a centre and 1 point on a share nine times in ten, but another choice of orbitals often changes a share by 10 to 60% of itself, and typically moves a centre by 0.1 eV, or by 0.3 for an early metal's d and 0.7 for a metal's p."}, "notes": ["Our DFT code projects the states on free atoms' orbitals, made orthogonal by Löwdin's method, and our own script averages over energy, so counts and shares are approximate.", "A shell's centre is the mean energy of the middle 80% of its filled states, over all its element's atoms, and its marks are the means around their 10% and 90% points. Its count includes its share of the bonds, so a formally empty shell has one too.", "In our tests against measurement (in arXiv:1505.05245 and arXiv:2007.11150), r²SCAN put the d states of Zn and Cd 1.6 to 3.2 eV too high.", "Energies are from the Fermi level, and states are counted down to −12 eV, or −17 for Ba 5p and Zn 3d. A shell may have gaps between its marks, so its centre is a mean and needn't be a level. Weight in a distant band can pull a mark far out, and the centre too.", "Densities of states are of both spins, and are converged to about 5%, except beside narrow peaks and in dips. Those at the Fermi level are averaged over about 0.1 eV, so beside a steep edge they take in its tail.", "The rest of the states lies in shells that aren't named, such as most elements' outer s, or in no orbital, as between the atoms. Most metals' empty p shells aren't projected on, so their neighbours' counts and shares take in part of that weight.", "The empty d shell of Ba is projected on for the shares, and not for the counts.", "The d shell of Ba is wide enough to take in part of the neighbours' states, so its weight at the Fermi level can be too high.", "These states are calculated without spin–orbit coupling, which would split Ba 5p."], "values": {"filled_shells": {"Ba 5p": {"electrons_per_atom": 6.0, "centre_eV": -14.08, "lower_mark_eV": -14.5, "upper_mark_eV": -13.7}, "Pd 4d": {"electrons_per_atom": 9.6, "centre_eV": -2.88, "lower_mark_eV": -3.6, "upper_mark_eV": -2.2}, "Zn 3d": {"electrons_per_atom": 10.0, "centre_eV": -7.25, "lower_mark_eV": -7.3, "upper_mark_eV": -7.2}}, "states_at_the_fermi_level_per_eV_per_atom": 0.61, "mean_states_per_eV_per_atom_in_ranges_from_the_fermi_level": {"−1.5 to 0 eV": 0.35, "−0.3 to 0 eV": 0.58, "0 to 0.3 eV": 0.62, "0 to 1.5 eV": 0.73}, "shares_at_the_fermi_level_percent": {"Ba 5d": 52, "Pd 4d": 10, "the rest": 38}, "states_at_the_fermi_level_per_eV_per_atom_of_its_element": {"Ba 5d": 0.78, "Pd 4d": 0.16, "Zn 3d": 0.007}}, "structure": {"cell": {"a": 10.393, "b": 6.242, "c": 8.379, "beta": 103.47}, "sites": [["Ba", "8f", 0.1509, 0.1348, 0.1497], ["Pd", "8f", 0.1233, 0.3736, 0.5054], ["Zn", "4e", 0, 0.6139, 0.25]], "relaxed_in": "r²SCAN", "starting_structure": "a calculated one from the Alexandria database"}, "ground_state": {"method": "r²SCAN", "program": "our DFT code", "energy_above_hull_meV_per_atom": 31, "magnetic_order": "none"}, "notes_on_the_results": {"notes": ["Within 1.5 eV of the Fermi level the density of states, per eV and atom and averaged over about 0.1 eV, is highest (1.14) at +1.45 eV. Within 1.5 eV of the Fermi level it is lowest (0.24) at −0.65 eV."]}, "run_times": {"this_property": ["Our DFT code, r²SCAN single point with density of states, 2 runs (10 atoms, 245 k-points, 1,352-point k-mesh for the density of states): 82 to 88 s each on 16 vCPUs (Intel Xeon).", "Of these, the runs added for the analysis of the shells (methods run: r²SCAN) used 23 vCPU-minutes.", "Of these, the runs added for the analysis of the Fermi level (methods run: r²SCAN) used 22 vCPU-minutes.", "A calculation may also rest on runs that weren't added for it."]}}